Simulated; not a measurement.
{"material": "amorphous Nb₀.₆Ta₀.₄O₂.₅ on 4H-SiC", "family": "amorphous insulators on GaN and silicon carbide", "design": {"channel": "4H-SiC", "host": "Nb", "guest": "Ta", "share": 0.4, "nitrogen": 0}, "what": "one periodic stack of amorphous Nb₀.₆Ta₀.₄O₂.₅ and 4H-SiC(0001), with two interfaces", "formula": "Nb17Ta11C120H24O82Si120", "method": "Quenched from the melt with the learned potential PET-MAD, and partly relaxed in r²SCAN with the channel's inner planes held. The barriers use this stack's line-up, HSE06 edges for the channel, and dielectric-dependent PBE0 edges for the vibrating glass. The channel is two mirrored halves, whose backs are capped with hydrogen and face each other across a gap.", "check_against_measurements": {"summary": "Barriers for holes were compared with 18 photoemission values from three groups, mostly of simple oxides on GaN. A change of insulator within one group's values was 0.63 eV off, against 1.03 eV for predicting no change, but among the metal oxides alone it was hardly better than predicting no change. Barriers for electrons failed the same check (1.6 eV off, no better than no change), and oxynitrides, the interface's own dipole and the other properties are unchecked.", "properties": {"barrier for holes": {"bar": "missed, with an error in a change of 0.63 eV, where 0.5 was allowed and predicting no change gives 1.03", "least_change_taken_as_resolved": "0.65 eV"}}, "failed": {"barrier for electrons": "an error in a change of 1.63 eV, against a bar of 0.50 and 1.60 for predicting no change"}}, "known_limit": "Against 12 measured cases on GaN and SiC, ten of this method's conduction edges were within about 0.8 eV, as often high as low. MgO's was about 3 eV too low, and that of an oxide of Al and Ti 1.5 eV too high. So a change in the barrier for electrons between insulators was no better than predicting none.", "caveats": ["By our own rule, a cell is partly crystallised if its cations' strongest Bragg peak is over half a perfect crystal's. Glassy ones have 0.15 to 0.4 of it, and some lie between.", "The hybrid's gaps of these glasses can miss those of real films by about 2 eV either way. Silica's is 9.9 eV against a measured 8.9 (Afanas'ev and Stesmans, 2000), and MgO's barriers on GaN are 2.3 eV for holes and 0.1 for electrons, against a measured 1.2 and 2.8 (Supardan and colleagues, 2019)."], "quench_ps": 13.8, "partly_crystallised": false, "strongest_bragg_peak_of_the_cations": 0.224, "barriers_ev": {"electrons": -0.204, "holes": 2.123}, "r2scan_gap_at_one_k_point_ev": 2.084, "largest_force_left_ev_angstrom": 0.065, "structure_from_learned_potential": {"lattice_angstrom": [[9.228, 5.328, 0.0], [-9.228, 5.328, 0.0], [0.0, 0.0, 48.139]], "sites_fractional": [["Si", 0.9998, 0.5025, 0.5693], ["Si", 0.166, 0.8434, 0.5723], ["Si", 0.9991, 0.0036, 0.569], ["Si", 0.17, 0.3395, 0.5698], ["Si", 0.3346, 0.6683, 0.5701], ["Si", 0.3314, 0.1703, 0.5696], ["Si", 0.4979, 0.5024, 0.5698], ["Si", 0.6645, 0.8365, 0.5695], ["Si", 0.4979, 0.0001, 0.5687], ["Si", 0.6631, 0.3317, 0.5684], ["Si", 0.8343, 0.6712, 0.569], ["Si", 0.832, 0.1704, 0.5695], ["C", 0.1672, 0.6726, 0.5586], ["C", 0.3328, 0.0037, 0.5568], ["C", 0.1659, 0.1707, 0.5562], ["C", 0.3338, 0.5039, 0.5557], ["C", 0.498, 0.8338, 0.5558], ["C", 0.4987, 0.3359, 0.5567], ["C", 0.6661, 0.6693, 0.557], ["C", 0.8318, 0.0028, 0.5569], ["C", 0.6647, 0.1664, 0.5557], ["C", 0.8322, 0.5017, 0.5564], ["C", 0.0001, 0.8369, 0.5562], ["C", 0.0009, 0.3362, 0.5566], ["Si", 0.167, 0.6682, 0.518], ["Si", 0.3328, 0.0004, 0.5174], ["Si", 0.1666, 0.1675, 0.5171], ["Si", 0.3334, 0.5008, 0.517], ["Si", 0.4994, 0.8329, 0.517], ["Si", 0.4994, 0.3336, 0.5172], ["Si", 0.6664, 0.6671, 0.5173], ["Si", 0.833, 0.0005, 0.5173], ["Si", 0.6661, 0.1662, 0.5168], ["Si", 0.8333, 0.5004, 0.5171], ["Si", 0.0005, 0.834, 0.5172], ["Si", 0.0004, 0.3338, 0.5172], ["C", 0.1667, 0.5, 0.504], ["C", 0.3333, 0.8333, 0.504], ["C", 0.1667, 1.0, 0.504], ["C", 0.3333, 0.3333, 0.504], ["C", 0.5, 0.6667, 0.504], ["C", 0.5, 0.1667, 0.504], ["C", 0.6667, 0.5, 0.504], ["C", 0.8333, 0.8333, 0.504], ["C", 0.6667, 1.0, 0.504], ["C", 0.8333, 0.3333, 0.504], ["C", 0.0, 0.6667, 0.504], ["C", 0.0, 0.1667, 0.504], ["Si", 0.1667, 0.5, 0.4647], ["Si", 0.3333, 0.8333, 0.4647], ["Si", 0.1667, 1.0, 0.4647], ["Si", 0.3333, 0.3333, 0.4647], ["Si", 0.5, 0.6667, 0.4647], ["Si", 0.5, 0.1667, 0.4647], ["Si", 0.6667, 0.5, 0.4647], ["Si", 0.8333, 0.8333, 0.4647], ["Si", 0.6667, 1.0, 0.4647], ["Si", 0.8333, 0.3333, 0.4647], ["Si", 0.0, 0.6667, 0.4647], ["Si", 0.0, 0.1667, 0.4647], ["C", 0.1667, 0.6667, 0.4516], ["C", 0.3333, 0.0, 0.4516], ["C", 0.1667, 0.1667, 0.4516], ["C", 0.3333, 0.5, 0.4516], ["C", 0.5, 0.8333, 0.4516], ["C", 0.5, 0.3333, 0.4516], ["C", 0.6667, 0.6667, 0.4516], ["C", 0.8333, 0.0, 0.4516], ["C", 0.6667, 0.1667, 0.4516], ["C", 0.8333, 0.5, 0.4516], ["C", 0.0, 0.8333, 0.4516], ["C", 0.0, 0.3333, 0.4516], ["Si", 0.1667, 0.6667, 0.4123], ["Si", 0.3333, 0.0, 0.4123], ["Si", 0.1667, 0.1667, 0.4123], ["Si", 0.3333, 0.5, 0.4123], ["Si", 0.5, 0.8333, 0.4123], ["Si", 0.5, 0.3333, 0.4123], ["Si", 0.6667, 0.6667, 0.4123], ["Si", 0.8333, 0.0, 0.4123], ["Si", 0.6667, 0.1667, 0.4123], ["Si", 0.8333, 0.5, 0.4123], ["Si", 0.0, 0.8333, 0.4123], ["Si", 0.0, 0.3333, 0.4123], ["C", 1.0, 0.5, 0.3994], ["C", 0.1667, 0.8333, 0.3994], ["C", 0.0, 0.0, 0.3994], ["C", 0.1667, 0.3333, 0.3994], ["C", 0.3333, 0.6667, 0.3994], ["C", 0.3333, 0.1667, 0.3994], ["C", 0.5, 0.5, 0.3994], ["C", 0.6667, 0.8333, 0.3994], ["C", 0.5, 1.0, 0.3994], ["C", 0.6667, 0.3333, 0.3994], ["C", 0.8333, 0.6667, 0.3994], ["C", 0.8333, 0.1667, 0.3994], ["Si", 1.0, 0.5, 0.3601], ["Si", 0.1667, 0.8333, 0.3601], ["Si", 0.0, 0.0, 0.3601], ["Si", 0.1667, 0.3333, 0.3601], ["Si", 0.3333, 0.6667, 0.3601], ["Si", 0.3333, 0.1667, 0.3601], ["Si", 0.5, 0.5, 0.3601], ["Si", 0.6667, 0.8333, 0.3601], ["Si", 0.5, 1.0, 0.3601], ["Si", 0.6667, 0.3333, 0.3601], ["Si", 0.8333, 0.6667, 0.3601], ["Si", 0.8333, 0.1667, 0.3601], ["C", 0.1667, 0.6667, 0.347], ["C", 0.3333, 0.0, 0.347], ["C", 0.1667, 0.1667, 0.347], ["C", 0.3333, 0.5, 0.347], ["C", 0.5, 0.8333, 0.347], ["C", 0.5, 0.3333, 0.347], ["C", 0.6667, 0.6667, 0.347], ["C", 0.8333, 0.0, 0.347], ["C", 0.6667, 0.1667, 0.347], ["C", 0.8333, 0.5, 0.347], ["C", 0.0, 0.8333, 0.347], ["C", 0.0, 0.3333, 0.347], ["H", 0.1667, 0.6667, 0.3247], ["H", 0.3333, 0.0, 0.3247], ["H", 0.1667, 0.1667, 0.3247], ["H", 0.3333, 0.5, 0.3247], ["H", 0.5, 0.8333, 0.3247], ["H", 0.5, 0.3333, 0.3247], ["H", 0.6667, 0.6667, 0.3247], ["H", 0.8333, 0.0, 0.3247], ["H", 0.6667, 0.1667, 0.3247], ["H", 0.8333, 0.5, 0.3247], ["H", 0.0, 0.8333, 0.3247], ["H", 0.0, 0.3333, 0.3247], ["Si", 0.0005, 0.4969, 0.0002], ["Si", 0.1637, 0.8312, 0.0001], ["Si", 0.001, 0.9967, 0.0], ["Si", 0.1633, 0.3297, 0.0006], ["Si", 0.3304, 0.668, 0.9998], ["Si", 0.33, 0.1671, 0.0], ["Si", 0.5025, 0.4984, 1.0], ["Si", 0.666, 0.8327, 0.9976], ["Si", 0.4959, 0.9971, 1.0], ["Si", 0.6667, 0.3357, 0.9999], ["Si", 0.8344, 0.6674, 0.0008], ["Si", 0.8337, 0.1677, 0.0001], ["C", 0.1645, 0.6659, 0.0134], ["C", 0.3304, 0.999, 0.0128], ["C", 0.1638, 0.1647, 0.0139], ["C", 0.3333, 0.4997, 0.0116], ["C", 0.5007, 0.8324, 0.0125], ["C", 0.4989, 0.3315, 0.0134], ["C", 0.6671, 0.668, 0.0127], ["C", 0.8325, 0.9982, 0.0117], ["C", 0.6644, 0.1659, 0.0121], ["C", 0.8344, 0.5003, 0.0132], ["C", 0.9995, 0.8318, 0.0136], ["C", 0.9993, 0.332, 0.0141], ["Si", 0.1662, 0.6666, 0.0523], ["Si", 0.3327, 0.9998, 0.0521], ["Si", 0.166, 0.1662, 0.0525], ["Si", 0.3334, 0.5, 0.0517], ["Si", 0.5006, 0.8331, 0.0519], ["Si", 0.4997, 0.3329, 0.0523], ["Si", 0.6667, 0.6674, 0.052], ["Si", 0.833, 0.9994, 0.0516], ["Si", 0.6661, 0.1666, 0.0518], ["Si", 0.8337, 0.5001, 0.0523], ["Si", 0.0001, 0.8331, 0.0525], ["Si", 0.9999, 0.3331, 0.0526], ["C", 0.1667, 0.5, 0.0653], ["C", 0.3333, 0.8333, 0.0653], ["C", 0.1667, 1.0, 0.0653], ["C", 0.3333, 0.3333, 0.0653], ["C", 0.5, 0.6667, 0.0653], ["C", 0.5, 0.1667, 0.0653], ["C", 0.6667, 0.5, 0.0653], ["C", 0.8333, 0.8333, 0.0653], ["C", 0.6667, 1.0, 0.0653], ["C", 0.8333, 0.3333, 0.0653], ["C", 0.0, 0.6667, 0.0653], ["C", 0.0, 0.1667, 0.0653], ["Si", 0.1667, 0.5, 0.1046], ["Si", 0.3333, 0.8333, 0.1046], ["Si", 0.1667, 1.0, 0.1046], ["Si", 0.3333, 0.3333, 0.1046], ["Si", 0.5, 0.6667, 0.1046], ["Si", 0.5, 0.1667, 0.1046], ["Si", 0.6667, 0.5, 0.1046], ["Si", 0.8333, 0.8333, 0.1046], ["Si", 0.6667, 1.0, 0.1046], ["Si", 0.8333, 0.3333, 0.1046], ["Si", 0.0, 0.6667, 0.1046], ["Si", 0.0, 0.1667, 0.1046], ["C", 0.1667, 0.6667, 0.1177], ["C", 0.3333, 0.0, 0.1177], ["C", 0.1667, 0.1667, 0.1177], ["C", 0.3333, 0.5, 0.1177], ["C", 0.5, 0.8333, 0.1177], ["C", 0.5, 0.3333, 0.1177], ["C", 0.6667, 0.6667, 0.1177], ["C", 0.8333, 0.0, 0.1177], ["C", 0.6667, 0.1667, 0.1177], ["C", 0.8333, 0.5, 0.1177], ["C", 0.0, 0.8333, 0.1177], ["C", 0.0, 0.3333, 0.1177], ["Si", 0.1667, 0.6667, 0.1569], ["Si", 0.3333, 0.0, 0.1569], ["Si", 0.1667, 0.1667, 0.1569], ["Si", 0.3333, 0.5, 0.1569], ["Si", 0.5, 0.8333, 0.1569], ["Si", 0.5, 0.3333, 0.1569], ["Si", 0.6667, 0.6667, 0.1569], ["Si", 0.8333, 0.0, 0.1569], ["Si", 0.6667, 0.1667, 0.1569], ["Si", 0.8333, 0.5, 0.1569], ["Si", 0.0, 0.8333, 0.1569], ["Si", 0.0, 0.3333, 0.1569], ["C", 1.0, 0.5, 0.1699], ["C", 0.1667, 0.8333, 0.1699], ["C", 0.0, 0.0, 0.1699], ["C", 0.1667, 0.3333, 0.1699], ["C", 0.3333, 0.6667, 0.1699], ["C", 0.3333, 0.1667, 0.1699], ["C", 0.5, 0.5, 0.1699], ["C", 0.6667, 0.8333, 0.1699], ["C", 0.5, 1.0, 0.1699], ["C", 0.6667, 0.3333, 0.1699], ["C", 0.8333, 0.6667, 0.1699], ["C", 0.8333, 0.1667, 0.1699], ["Si", 1.0, 0.5, 0.2092], ["Si", 0.1667, 0.8333, 0.2092], ["Si", 0.0, 0.0, 0.2092], ["Si", 0.1667, 0.3333, 0.2092], ["Si", 0.3333, 0.6667, 0.2092], ["Si", 0.3333, 0.1667, 0.2092], ["Si", 0.5, 0.5, 0.2092], ["Si", 0.6667, 0.8333, 0.2092], ["Si", 0.5, 1.0, 0.2092], ["Si", 0.6667, 0.3333, 0.2092], ["Si", 0.8333, 0.6667, 0.2092], ["Si", 0.8333, 0.1667, 0.2092], ["C", 0.1667, 0.6667, 0.2223], ["C", 0.3333, 0.0, 0.2223], ["C", 0.1667, 0.1667, 0.2223], ["C", 0.3333, 0.5, 0.2223], ["C", 0.5, 0.8333, 0.2223], ["C", 0.5, 0.3333, 0.2223], ["C", 0.6667, 0.6667, 0.2223], ["C", 0.8333, 0.0, 0.2223], ["C", 0.6667, 0.1667, 0.2223], ["C", 0.8333, 0.5, 0.2223], ["C", 0.0, 0.8333, 0.2223], ["C", 0.0, 0.3333, 0.2223], ["H", 0.1667, 0.6667, 0.2445], ["H", 0.3333, 0.0, 0.2445], ["H", 0.1667, 0.1667, 0.2445], ["H", 0.3333, 0.5, 0.2445], ["H", 0.5, 0.8333, 0.2445], ["H", 0.5, 0.3333, 0.2445], ["H", 0.6667, 0.6667, 0.2445], ["H", 0.8333, 0.0, 0.2445], ["H", 0.6667, 0.1667, 0.2445], ["H", 0.8333, 0.5, 0.2445], ["H", 0.0, 0.8333, 0.2445], ["H", 0.0, 0.3333, 0.2445], ["O", 0.7383, 0.6903, 0.6611], ["O", 0.8447, 0.0891, 0.8519], ["O", 0.828, 0.1896, 0.6032], ["Ta", 0.1176, 0.2719, 0.6831], ["O", 0.1821, 0.4297, 0.6578], ["Nb", 0.1989, 0.8339, 0.6686], ["O", 0.666, 0.7925, 0.8761], ["O", 0.583, 0.182, 0.6862], ["O", 0.4742, 0.9794, 0.9664], ["O", 0.9577, 0.5492, 0.8084], ["O", 0.4767, 0.6807, 0.6485], ["O", 0.6309, 0.7975, 0.7646], ["O", 0.5877, 0.3433, 0.9122], ["O", 0.357, 0.1337, 0.8679], ["O", 0.3158, 0.1692, 0.6035], ["O", 0.1527, 0.994, 0.9211], ["Ta", 0.9979, 0.7979, 0.9356], ["Ta", 0.3406, 0.4925, 0.63], ["O", 0.365, 0.726, 0.7476], ["O", 0.9197, 0.163, 0.6946], ["O", 0.1545, 0.8246, 0.9655], ["O", 0.6834, 0.7746, 0.7074], ["O", 0.0153, 0.9854, 0.9661], ["O", 0.4142, 0.0044, 0.9152], ["O", 0.1526, 0.7458, 0.855], ["O", 0.0493, 0.6604, 0.6527], ["O", 0.5031, 0.9276, 0.8486], ["O", 0.6997, 0.809, 0.8183], ["Nb", 0.909, 0.57, 0.7659], ["O", 0.7213, 0.0079, 0.908], ["O", 0.4839, 0.5001, 0.6035], ["O", 0.0397, 0.8778, 0.6548], ["O", 0.7812, 0.4769, 0.6452], ["O", 0.9109, 0.7725, 0.8407], ["Nb", 0.2193, 0.5981, 0.7236], ["O", 0.8402, 0.6745, 0.9663], ["O", 0.6524, 0.9757, 0.6571], ["O", 0.1471, 0.3116, 0.9666], ["O", 0.0072, 0.0107, 0.6028], ["O", 0.3549, 0.8419, 0.6515], ["Nb", 0.5591, 0.606, 0.6816], ["O", 0.86, 0.5963, 0.9203], ["O", 0.3199, 0.6873, 0.9666], ["O", 0.8011, 0.5944, 0.7378], ["O", 0.8389, 0.2734, 0.6582], ["O", 0.9872, 0.4903, 0.6038], ["O", 0.9571, 0.485, 0.8725], ["O", 0.282, 0.9601, 0.7061], ["Ta", 0.6665, 0.4993, 0.9404], ["O", 0.7161, 0.5279, 0.8682], ["Ta", 0.7635, 0.3965, 0.8861], ["O", 0.1732, 0.6948, 0.6985], ["O", 0.0539, 0.5486, 0.749], ["O", 0.0119, 0.1859, 0.9235], ["O", 0.25, 0.2161, 0.6983], ["O", 0.165, 0.4061, 0.7149], ["O", 0.3127, 0.1742, 0.9667], ["Nb", 0.3866, 0.148, 0.6974], ["O", 0.8434, 0.1834, 0.9666], ["O", 0.1916, 0.3627, 0.6035], ["O", 0.1623, 0.8711, 0.6055], ["O", 0.0036, 0.4799, 0.9667], ["Nb", 0.0384, 0.7373, 0.8184], ["O", 0.8672, 0.8499, 0.9218], ["O", 0.6099, 0.6171, 0.9203], ["O", 0.2979, 0.6316, 0.866], ["O", 0.6508, 0.8429, 0.6034], ["Nb", 0.8816, 0.6765, 0.6409], ["O", 0.6636, 0.3175, 0.6023], ["Nb", 0.1619, 0.0465, 0.6284], ["O", 0.3496, 0.667, 0.6048], ["O", 0.473, 0.2392, 0.7335], ["Nb", 0.3854, 0.1561, 0.9028], ["Nb", 0.6018, 0.4327, 0.7457], ["O", 0.3043, 0.0587, 0.6582], ["Ta", 0.9709, 0.3269, 0.9398], ["O", 0.3036, 0.2728, 0.9156], ["Nb", 0.5517, 0.6706, 0.7968], ["Ta", 0.7104, 0.6886, 0.8499], ["Ta", 0.6663, 0.817, 0.9226], ["Nb", 0.72, 0.1177, 0.6839], ["O", 0.1265, 0.4769, 0.9151], ["O", 0.5215, 0.51, 0.7695], ["O", 0.8408, 0.6803, 0.6031], ["Ta", 0.1563, 0.1605, 0.9408], ["O", 0.8303, 0.3279, 0.9179], ["O", 0.561, 0.5485, 0.8263], ["O", 0.4956, 0.9819, 0.6029], ["O", 0.1572, 0.7471, 0.9166], ["O", 0.5652, 0.481, 0.7076], ["O", 0.6762, 0.3633, 0.9665], ["Nb", 0.8264, 0.3476, 0.6241], ["Ta", 0.3496, 0.8371, 0.9396], ["O", 0.4625, 0.7798, 0.9202], ["O", 0.722, 0.3979, 0.7716], ["Nb", 0.1403, 0.6054, 0.8879], ["O", 0.6311, 0.002, 0.7181], ["O", 0.4194, 0.6503, 0.7032], ["Ta", 0.3332, 0.7744, 0.8362], ["O", 0.3885, 0.6762, 0.8095], ["O", 0.1138, 0.1604, 0.6506], ["O", 0.6767, 0.2142, 0.8703], ["O", 0.9791, 0.7599, 0.7817], ["Nb", 0.5635, 0.8105, 0.7293], ["O", 0.432, 0.4363, 0.6581], ["Nb", 0.5168, 0.8568, 0.6285], ["O", 0.2442, 0.8324, 0.8086], ["O", 0.6672, 0.8336, 0.963], ["O", 0.528, 0.5, 0.9667], ["Nb", 0.6889, 0.0316, 0.8701]]}, "structure_after_r2scan": {"lattice_angstrom": [[9.228, 5.328, 0.0], [-9.228, 5.328, 0.0], [0.0, 0.0, 48.139]], "sites_fractional": [["Si", 0.9999, 0.5004, 0.5693], ["Si", 0.1671, 0.8406, 0.5715], ["Si", 0.001, 0.0022, 0.569], ["Si", 0.1704, 0.3376, 0.5693], ["Si", 0.3351, 0.6658, 0.5696], ["Si", 0.3333, 0.1683, 0.5691], ["Si", 0.4988, 0.5, 0.5694], ["Si", 0.6656, 0.8343, 0.5692], ["Si", 0.4989, 0.9977, 0.5687], ["Si", 0.6644, 0.3302, 0.5682], ["Si", 0.8358, 0.669, 0.5692], ["Si", 0.833, 0.1687, 0.569], ["C", 0.1676, 0.6702, 0.5585], ["C", 0.3342, 0.0017, 0.5566], ["C", 0.1672, 0.1691, 0.5562], ["C", 0.3347, 0.502, 0.5555], ["C", 0.4989, 0.832, 0.5557], ["C", 0.5, 0.3342, 0.5565], ["C", 0.6675, 0.6675, 0.5571], ["C", 0.8334, 0.0013, 0.557], ["C", 0.6652, 0.1645, 0.5556], ["C", 0.833, 0.5002, 0.5564], ["C", 0.0006, 0.8351, 0.5562], ["C", 0.0017, 0.3349, 0.5564], ["Si", 0.1669, 0.6676, 0.5178], ["Si", 0.3332, 0.0, 0.5173], ["Si", 0.1667, 0.1672, 0.5171], ["Si", 0.3336, 0.5005, 0.5168], ["Si", 0.4995, 0.8327, 0.5168], ["Si", 0.4997, 0.3333, 0.517], ["Si", 0.6667, 0.6668, 0.5173], ["Si", 0.8333, 0.0002, 0.5172], ["Si", 0.6661, 0.1658, 0.5168], ["Si", 0.8333, 0.5001, 0.5171], ["Si", 0.0004, 0.8337, 0.5172], ["Si", 0.0004, 0.3335, 0.5171], ["C", 0.1667, 0.5, 0.504], ["C", 0.3333, 0.8333, 0.504], ["C", 0.1667, 1.0, 0.504], ["C", 0.3333, 0.3333, 0.504], ["C", 0.5, 0.6667, 0.504], ["C", 0.5, 0.1667, 0.504], ["C", 0.6667, 0.5, 0.504], ["C", 0.8333, 0.8333, 0.504], ["C", 0.6667, 1.0, 0.504], ["C", 0.8333, 0.3333, 0.504], ["C", 0.0, 0.6667, 0.504], ["C", 0.0, 0.1667, 0.504], ["Si", 0.1667, 0.5, 0.4647], ["Si", 0.3333, 0.8333, 0.4647], ["Si", 0.1667, 1.0, 0.4647], ["Si", 0.3333, 0.3333, 0.4647], ["Si", 0.5, 0.6667, 0.4647], ["Si", 0.5, 0.1667, 0.4647], ["Si", 0.6667, 0.5, 0.4647], ["Si", 0.8333, 0.8333, 0.4647], ["Si", 0.6667, 1.0, 0.4647], ["Si", 0.8333, 0.3333, 0.4647], ["Si", 0.0, 0.6667, 0.4647], ["Si", 0.0, 0.1667, 0.4647], ["C", 0.1667, 0.6667, 0.4516], ["C", 0.3333, 0.0, 0.4516], ["C", 0.1667, 0.1667, 0.4516], ["C", 0.3333, 0.5, 0.4516], ["C", 0.5, 0.8333, 0.4516], ["C", 0.5, 0.3333, 0.4516], ["C", 0.6667, 0.6667, 0.4516], ["C", 0.8333, 0.0, 0.4516], ["C", 0.6667, 0.1667, 0.4516], ["C", 0.8333, 0.5, 0.4516], ["C", 0.0, 0.8333, 0.4516], ["C", 0.0, 0.3333, 0.4516], ["Si", 0.1667, 0.6667, 0.4123], ["Si", 0.3333, 0.0, 0.4123], ["Si", 0.1667, 0.1667, 0.4123], ["Si", 0.3333, 0.5, 0.4123], ["Si", 0.5, 0.8333, 0.4123], ["Si", 0.5, 0.3333, 0.4123], ["Si", 0.6667, 0.6667, 0.4123], ["Si", 0.8333, 0.0, 0.4123], ["Si", 0.6667, 0.1667, 0.4123], ["Si", 0.8333, 0.5, 0.4123], ["Si", 0.0, 0.8333, 0.4123], ["Si", 0.0, 0.3333, 0.4123], ["C", 1.0, 0.5, 0.3994], ["C", 0.1667, 0.8333, 0.3994], ["C", 0.0, 0.0, 0.3994], ["C", 0.1667, 0.3333, 0.3994], ["C", 0.3333, 0.6667, 0.3994], ["C", 0.3333, 0.1667, 0.3994], ["C", 0.5, 0.5, 0.3994], ["C", 0.6667, 0.8333, 0.3994], ["C", 0.5, 1.0, 0.3994], ["C", 0.6667, 0.3333, 0.3994], ["C", 0.8333, 0.6667, 0.3994], ["C", 0.8333, 0.1667, 0.3994], ["Si", 1.0, 0.5, 0.3601], ["Si", 0.1667, 0.8333, 0.3601], ["Si", 0.0, 0.0, 0.3601], ["Si", 0.1667, 0.3333, 0.3601], ["Si", 0.3333, 0.6667, 0.3601], ["Si", 0.3333, 0.1667, 0.3601], ["Si", 0.5, 0.5, 0.3601], ["Si", 0.6667, 0.8333, 0.3601], ["Si", 0.5, 1.0, 0.3601], ["Si", 0.6667, 0.3333, 0.3601], ["Si", 0.8333, 0.6667, 0.3601], ["Si", 0.8333, 0.1667, 0.3601], ["C", 0.1667, 0.6667, 0.347], ["C", 0.3333, 0.0, 0.347], ["C", 0.1667, 0.1667, 0.347], ["C", 0.3333, 0.5, 0.347], ["C", 0.5, 0.8333, 0.347], ["C", 0.5, 0.3333, 0.347], ["C", 0.6667, 0.6667, 0.347], ["C", 0.8333, 0.0, 0.347], ["C", 0.6667, 0.1667, 0.347], ["C", 0.8333, 0.5, 0.347], ["C", 0.0, 0.8333, 0.347], ["C", 0.0, 0.3333, 0.347], ["H", 0.1667, 0.6667, 0.3247], ["H", 0.3333, 0.0, 0.3247], ["H", 0.1667, 0.1667, 0.3247], ["H", 0.3333, 0.5, 0.3247], ["H", 0.5, 0.8333, 0.3247], ["H", 0.5, 0.3333, 0.3247], ["H", 0.6667, 0.6667, 0.3247], ["H", 0.8333, 0.0, 0.3247], ["H", 0.6667, 0.1667, 0.3247], ["H", 0.8333, 0.5, 0.3247], ["H", 0.0, 0.8333, 0.3247], ["H", 0.0, 0.3333, 0.3247], ["Si", 0.0012, 0.4962, 0.0002], ["Si", 0.1642, 0.8304, 0.0001], ["Si", 0.0013, 0.996, 0.0001], ["Si", 0.1638, 0.3291, 0.0006], ["Si", 0.3312, 0.6676, 0.9997], ["Si", 0.3308, 0.1667, 0.0], ["Si", 0.5028, 0.498, 0.0001], ["Si", 0.6664, 0.8321, 0.9977], ["Si", 0.4967, 0.9969, 0.0], ["Si", 0.6668, 0.3347, 1.0], ["Si", 0.8345, 0.6664, 0.0011], ["Si", 0.8335, 0.1666, 0.0001], ["C", 0.1651, 0.6651, 0.0133], ["C", 0.331, 0.9987, 0.0126], ["C", 0.1645, 0.1642, 0.0137], ["C", 0.3335, 0.4992, 0.0114], ["C", 0.5013, 0.8321, 0.0124], ["C", 0.4991, 0.331, 0.0133], ["C", 0.6673, 0.6675, 0.0126], ["C", 0.833, 0.9977, 0.0115], ["C", 0.6648, 0.1654, 0.012], ["C", 0.8349, 0.4996, 0.013], ["C", 0.9997, 0.8311, 0.0135], ["C", 0.9996, 0.3311, 0.014], ["Si", 0.1661, 0.6664, 0.0523], ["Si", 0.3327, 0.9997, 0.0521], ["Si", 0.1659, 0.1661, 0.0525], ["Si", 0.3334, 0.4999, 0.0517], ["Si", 0.5006, 0.833, 0.0519], ["Si", 0.4997, 0.3326, 0.0523], ["Si", 0.6667, 0.6673, 0.052], ["Si", 0.8331, 0.9993, 0.0516], ["Si", 0.666, 0.1664, 0.0519], ["Si", 0.8338, 0.4999, 0.0523], ["Si", 0.0001, 0.8329, 0.0525], ["Si", 0.9999, 0.3328, 0.0526], ["C", 0.1667, 0.5, 0.0653], ["C", 0.3333, 0.8333, 0.0653], ["C", 0.1667, 1.0, 0.0653], ["C", 0.3333, 0.3333, 0.0653], ["C", 0.5, 0.6667, 0.0653], ["C", 0.5, 0.1667, 0.0653], ["C", 0.6667, 0.5, 0.0653], ["C", 0.8333, 0.8333, 0.0653], ["C", 0.6667, 1.0, 0.0653], ["C", 0.8333, 0.3333, 0.0653], ["C", 0.0, 0.6667, 0.0653], ["C", 0.0, 0.1667, 0.0653], ["Si", 0.1667, 0.5, 0.1046], ["Si", 0.3333, 0.8333, 0.1046], ["Si", 0.1667, 1.0, 0.1046], ["Si", 0.3333, 0.3333, 0.1046], ["Si", 0.5, 0.6667, 0.1046], ["Si", 0.5, 0.1667, 0.1046], ["Si", 0.6667, 0.5, 0.1046], ["Si", 0.8333, 0.8333, 0.1046], ["Si", 0.6667, 1.0, 0.1046], ["Si", 0.8333, 0.3333, 0.1046], ["Si", 0.0, 0.6667, 0.1046], ["Si", 0.0, 0.1667, 0.1046], ["C", 0.1667, 0.6667, 0.1177], ["C", 0.3333, 0.0, 0.1177], ["C", 0.1667, 0.1667, 0.1177], ["C", 0.3333, 0.5, 0.1177], ["C", 0.5, 0.8333, 0.1177], ["C", 0.5, 0.3333, 0.1177], ["C", 0.6667, 0.6667, 0.1177], ["C", 0.8333, 0.0, 0.1177], ["C", 0.6667, 0.1667, 0.1177], ["C", 0.8333, 0.5, 0.1177], ["C", 0.0, 0.8333, 0.1177], ["C", 0.0, 0.3333, 0.1177], ["Si", 0.1667, 0.6667, 0.1569], ["Si", 0.3333, 0.0, 0.1569], ["Si", 0.1667, 0.1667, 0.1569], ["Si", 0.3333, 0.5, 0.1569], ["Si", 0.5, 0.8333, 0.1569], ["Si", 0.5, 0.3333, 0.1569], ["Si", 0.6667, 0.6667, 0.1569], ["Si", 0.8333, 0.0, 0.1569], ["Si", 0.6667, 0.1667, 0.1569], ["Si", 0.8333, 0.5, 0.1569], ["Si", 0.0, 0.8333, 0.1569], ["Si", 0.0, 0.3333, 0.1569], ["C", 1.0, 0.5, 0.1699], ["C", 0.1667, 0.8333, 0.1699], ["C", 0.0, 0.0, 0.1699], ["C", 0.1667, 0.3333, 0.1699], ["C", 0.3333, 0.6667, 0.1699], ["C", 0.3333, 0.1667, 0.1699], ["C", 0.5, 0.5, 0.1699], ["C", 0.6667, 0.8333, 0.1699], ["C", 0.5, 1.0, 0.1699], ["C", 0.6667, 0.3333, 0.1699], ["C", 0.8333, 0.6667, 0.1699], ["C", 0.8333, 0.1667, 0.1699], ["Si", 1.0, 0.5, 0.2092], ["Si", 0.1667, 0.8333, 0.2092], ["Si", 0.0, 0.0, 0.2092], ["Si", 0.1667, 0.3333, 0.2092], ["Si", 0.3333, 0.6667, 0.2092], ["Si", 0.3333, 0.1667, 0.2092], ["Si", 0.5, 0.5, 0.2092], ["Si", 0.6667, 0.8333, 0.2092], ["Si", 0.5, 1.0, 0.2092], ["Si", 0.6667, 0.3333, 0.2092], ["Si", 0.8333, 0.6667, 0.2092], ["Si", 0.8333, 0.1667, 0.2092], ["C", 0.1667, 0.6667, 0.2223], ["C", 0.3333, 0.0, 0.2223], ["C", 0.1667, 0.1667, 0.2223], ["C", 0.3333, 0.5, 0.2223], ["C", 0.5, 0.8333, 0.2223], ["C", 0.5, 0.3333, 0.2223], ["C", 0.6667, 0.6667, 0.2223], ["C", 0.8333, 0.0, 0.2223], ["C", 0.6667, 0.1667, 0.2223], ["C", 0.8333, 0.5, 0.2223], ["C", 0.0, 0.8333, 0.2223], ["C", 0.0, 0.3333, 0.2223], ["H", 0.1667, 0.6667, 0.2445], ["H", 0.3333, 0.0, 0.2445], ["H", 0.1667, 0.1667, 0.2445], ["H", 0.3333, 0.5, 0.2445], ["H", 0.5, 0.8333, 0.2445], ["H", 0.5, 0.3333, 0.2445], ["H", 0.6667, 0.6667, 0.2445], ["H", 0.8333, 0.0, 0.2445], ["H", 0.6667, 0.1667, 0.2445], ["H", 0.8333, 0.5, 0.2445], ["H", 0.0, 0.8333, 0.2445], ["H", 0.0, 0.3333, 0.2445], ["O", 0.7417, 0.6893, 0.6594], ["O", 0.8493, 0.0857, 0.8516], ["O", 0.8301, 0.1872, 0.6028], ["Ta", 0.1253, 0.2672, 0.6821], ["O", 0.1825, 0.4232, 0.6569], ["Nb", 0.2038, 0.826, 0.6705], ["O", 0.6747, 0.7883, 0.8758], ["O", 0.5855, 0.1644, 0.688], ["O", 0.4778, 0.9805, 0.9662], ["O", 0.9673, 0.5453, 0.8091], ["O", 0.48, 0.6737, 0.648], ["O", 0.6683, 0.7994, 0.7653], ["O", 0.5968, 0.3478, 0.9122], ["O", 0.3788, 0.1487, 0.8683], ["O", 0.3216, 0.1649, 0.6032], ["O", 0.1526, 0.99, 0.9209], ["Ta", 0.0023, 0.7983, 0.9356], ["Ta", 0.342, 0.4884, 0.6291], ["O", 0.3955, 0.6979, 0.75], ["O", 0.93, 0.1593, 0.6934], ["O", 0.1553, 0.8232, 0.9654], ["O", 0.7053, 0.7523, 0.7088], ["O", 0.0172, 0.9844, 0.966], ["O", 0.4182, 0.0061, 0.9151], ["O", 0.1638, 0.7441, 0.8541], ["O", 0.0434, 0.6486, 0.6589], ["O", 0.5127, 0.9244, 0.8474], ["O", 0.6982, 0.8093, 0.8189], ["Nb", 0.9209, 0.5649, 0.7657], ["O", 0.7241, 0.0045, 0.907], ["O", 0.4847, 0.4949, 0.6031], ["O", 0.0492, 0.8714, 0.6541], ["O", 0.785, 0.4722, 0.6455], ["O", 0.9237, 0.7776, 0.8395], ["Nb", 0.2379, 0.5892, 0.7262], ["O", 0.8395, 0.6712, 0.9661], ["O", 0.65, 0.9668, 0.6566], ["O", 0.1474, 0.31, 0.9664], ["O", 0.0141, 0.0099, 0.603], ["O", 0.3468, 0.8282, 0.65], ["Nb", 0.5641, 0.5897, 0.6811], ["O", 0.8652, 0.5977, 0.9198], ["O", 0.323, 0.687, 0.9663], ["O", 0.8179, 0.579, 0.7357], ["O", 0.8352, 0.2623, 0.6577], ["O", 0.9867, 0.4886, 0.6039], ["O", 0.9665, 0.4898, 0.8731], ["O", 0.2755, 0.9512, 0.7074], ["Ta", 0.672, 0.5032, 0.9416], ["O", 0.7253, 0.5307, 0.8674], ["Ta", 0.7714, 0.4009, 0.8866], ["O", 0.2133, 0.6964, 0.7001], ["O", 0.0718, 0.546, 0.75], ["O", 0.0142, 0.1838, 0.9234], ["O", 0.2562, 0.2094, 0.6984], ["O", 0.1799, 0.403, 0.7142], ["O", 0.3148, 0.1734, 0.9665], ["Nb", 0.3866, 0.1383, 0.6977], ["O", 0.842, 0.1803, 0.9664], ["O", 0.1913, 0.3592, 0.603], ["O", 0.1653, 0.8668, 0.605], ["O", 0.0061, 0.4796, 0.9665], ["Nb", 0.0516, 0.7336, 0.8185], ["O", 0.8691, 0.8487, 0.9221], ["O", 0.6123, 0.6158, 0.92], ["O", 0.3058, 0.6269, 0.866], ["O", 0.6518, 0.8381, 0.6033], ["Nb", 0.8858, 0.6714, 0.6414], ["O", 0.6658, 0.3162, 0.6022], ["Nb", 0.1687, 0.0381, 0.6275], ["O", 0.3504, 0.6621, 0.6044], ["O", 0.4791, 0.23, 0.7343], ["Nb", 0.3979, 0.1635, 0.9033], ["Nb", 0.6126, 0.4215, 0.7447], ["O", 0.313, 0.0537, 0.6593], ["Ta", 0.9738, 0.3239, 0.9406], ["O", 0.3056, 0.2709, 0.9155], ["Nb", 0.5633, 0.6662, 0.7955], ["Ta", 0.7249, 0.6934, 0.8488], ["Ta", 0.6695, 0.8152, 0.9227], ["Nb", 0.7252, 0.1088, 0.6838], ["O", 0.1329, 0.474, 0.9152], ["O", 0.5344, 0.5094, 0.7658], ["O", 0.8471, 0.6761, 0.6033], ["Ta", 0.1587, 0.1581, 0.9409], ["O", 0.8382, 0.3292, 0.9177], ["O", 0.5932, 0.5493, 0.8219], ["O", 0.4965, 0.9769, 0.6028], ["O", 0.1638, 0.7467, 0.916], ["O", 0.5803, 0.4615, 0.7047], ["O", 0.6758, 0.3607, 0.9663], ["Nb", 0.8263, 0.3419, 0.6237], ["Ta", 0.3539, 0.8379, 0.9399], ["O", 0.4641, 0.7798, 0.9197], ["O", 0.7317, 0.3956, 0.772], ["Nb", 0.1507, 0.6034, 0.8886], ["O", 0.6508, 0.9847, 0.7173], ["O", 0.443, 0.6425, 0.7031], ["Ta", 0.3445, 0.7663, 0.8358], ["O", 0.3963, 0.6622, 0.81], ["O", 0.1263, 0.1557, 0.6504], ["O", 0.6906, 0.2206, 0.8698], ["O", 0.9901, 0.7525, 0.7809], ["Nb", 0.5928, 0.7974, 0.7299], ["O", 0.4318, 0.4277, 0.6574], ["Nb", 0.5171, 0.8488, 0.6281], ["O", 0.2533, 0.8192, 0.8071], ["O", 0.6681, 0.832, 0.9628], ["O", 0.5289, 0.4996, 0.9666], ["Nb", 0.6949, 0.0352, 0.8695]]}, "definitions": "The barrier for holes is the channel's valence edge less the insulator's, and that for electrons is the insulator's conduction edge less the channel's. By our own rule, the glass's valence edge passes over one filled level for every 20 anions, which in oxides usually puts it 0.2 to 0.7 eV under the highest, and with nitrogen can put it further. Its conduction edge passes over up to as many empty levels that are spread over fewer than ten atoms.", "run_times": ["r²SCAN and HSE06 on the channel's crystal (8 atoms): 8 s on 16 vCPUs (Intel Xeon).", "melt, quench and vibrations of the glass with PET-MAD, 6 runs (98 atoms): 1,903 to 2,252 s each on 4 vCPUs (AMD EPYC).", "r²SCAN relaxation of the glass in the DFT code, 6 runs (98 atoms): 242 to 1,054 s each on 16 vCPUs (AMD EPYC, Intel Xeon).", "levels of the glass in the DFT code, once with HSE06 and twice with dielectric-dependent PBE0, 6 runs (98 atoms): 221 to 472 s each on 16 vCPUs (AMD EPYC, Intel Xeon).", "melt and quench of the insulator on the channel with PET-MAD, 10 runs (278 atoms): 1,050 to 1,854 s each on 16 vCPUs (AMD EPYC).", "r²SCAN relaxation of the stack in the DFT code, 10 runs (374 atoms): 316 to 872 s each on 16 vCPUs (Intel Xeon)."]}